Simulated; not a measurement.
{"formula": "Ti4WIr3", "space_group": "I4/mmm", "property": "phonon-limited electrical resistivity", "method": {"name": "Harmonic phonons and their coupling to the electrons by linear response in PBEsol, with spin–orbit coupling, and then the Boltzmann equation, whose result our own script scales to the converged plasma energy", "program": "dft", "known_error": "In our tests on 16 heavy metals it gave 0.6 to 1.3 times the measured resistivities, and typically 0.85 times."}, "notes": ["Its metals are perfectly ordered here, and a real alloy of them may not be. The resistivity is the ordered model's. Scattering by disorder is left out, and can far outweigh the phonons', so the disordered alloy's may be many times higher.", "The mesh of phonons stands for a supercell 11 Å wide. The electrons' smearing of 0.4 eV, with which the phonons were calculated, can hide a weak charge-density wave. For the sums over the Fermi surface, the phonons and their coupling were interpolated onto a much denser mesh.", "The resistivity that is given without an axis is the inverse of the conductivity's mean over directions, the mean free path is a mean too, and the plasma energy a root mean square.", "In our tests on 19 superconductors, which were without spin–orbit coupling, λ in PBEsol missed the value inferred from experiment by a factor of 1.4 on average.", "It's in PBEsol since we don't run r²SCAN's linear response with spin–orbit coupling."], "caution": "Some of these results are doubtful; see the notes after them.", "structure": {"cell": {"a": 4.414, "c": 12.306}, "sites": [["Ti", "8g", 0, 0.5, 0.1243], ["W", "2a", 0, 0, 0], ["Ir", "2b", 0, 0, 0.5], ["Ir", "4e", 0, 0, 0.2524]], "relaxed_in": "r²SCAN", "starting_structure": "a calculated one from the Alexandria database"}, "values": {"resistivity_300K_microohm_cm": 41, "resistivity_by_axis_300K_microohm_cm": {"a": 34, "c": 76}, "resistivity_rise_300K_percent_per_K": 0.36, "resistivity_77K_microohm_cm": 6.7, "resistivity_of_8nm_wire_along_best_of_three_axes_300K_microohm_cm": 46, "current_weighted_mean_free_path_300K_nm": 4.0, "drude_lifetime_300K_fs": 9.6, "electronic_thermal_conductivity_by_wiedemann_franz_300K_W_per_m_K": 18, "plasma_energy_eV": 3.5, "plasma_energy_by_axis_eV": {"a": 3.9, "c": 2.5}, "root_mean_square_fermi_speed_1e6_m_per_s": 0.34, "states_of_both_spins_at_fermi_level_per_eV_per_atom": 0.59, "electron_phonon_coupling_lambda": 0.45, "transport_electron_phonon_coupling": 0.48, "phonon_energy_below_which_half_of_the_transport_coupling_lies_meV": 13, "phonon_energy_below_which_half_of_the_resistivity_at_77K_lies_meV": 12}, "ground_state": {"method": "r²SCAN", "program": "dft", "energy_above_hull_meV_per_atom": 0, "magnetic_order": "none"}, "notes_on_the_results": {"notes": ["The values aren't for the structure given, but for the one to which it relaxes again in PBEsol without spin–orbit coupling, where its volume is 1.9% smaller.", "The density of states is averaged over much less than 0.1 eV, and a mean over that range differs from it.", "In μΩ cm, the resistivity is 1207 times the transport coupling, λ_tr, over the square of the plasma energy in eV, times 0.95 for how fully 300 K excites the phonons, and times 0.92 for the rest: the current favours the states that scatter least, and the bands change within kT of the Fermi level. The rise with temperature and the value at 77 K are by Ziman's formula, which at 77 K lay 10 to 80% above the full Boltzmann equation in our tests.", "The wire is a square one along a, the best of three directions at right angles, whose walls scatter every electron diffusely. Wires in other directions may differ: in our two tests on cubic metals, they gave up to 7% more in NiAl, and about twice as much in ReO₃.", "The mean free path isn't scaled to the converged plasma energy, and its convergence with the mesh for the Fermi surface wasn't checked. With an eighth of the points on the mesh for the Fermi surface, the resistivity comes out 1% higher, and the wire's differs by 1%. The density of states on the mesh for the Fermi surface is 4% above the converged one, so λ is probably about as much too high. The figure that is given for the states at the Fermi level is the converged one, and not the mesh's. The phonons' own mesh wasn't refined. The phonons were calculated directly at none of the wavevectors that would double the primitive cell, so an instability there could be missed."]}, "run_times": {"this_property": ["PBEsol single point, 2 runs (8 atoms): 3 s (75 k-points) and 10 s (800 k-points) on 4 vCPUs.", "PBEsol relaxation (8 atoms, 288 k-points, 7 steps): 23 s on 4 vCPUs (Intel Xeon Platinum 8259CL).", "PBEsol+SOC DFPT electron–phonon coupling with its ground state, Boltzmann resistivity and Eliashberg equations (8 atoms, 243 k-points, 9-point q-mesh, 4,608-point fine k- and q-mesh): 41 min on 60 vCPUs (AMD EPYC).", "Together these used 41 vCPU-hours."]}}